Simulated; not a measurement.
{"formula": "Cs2TlBiO4", "space_group": "I-4", "property": "refractive index and optical absorption", "method": {"name": "r²SCAN with spin–orbit coupling, by independent particles, with the shift that would give HSE06's gap without the coupling, and without excitons, local fields or phonons", "program": "dft", "known_error": "In our tests it missed 15 measured gaps of compounds of Tl, Pb or Bi by 0.4 eV on average, mostly too low, and eight refractive indices were 4% too high."}, "notes": ["Each transition is smeared by 0.1 eV, which limits how well an onset is placed.", "The remaining notes are on the crystal's structure and ground state.", "With spin–orbit coupling a gap in r²SCAN is usually too narrow, so it needn't be nearer the real one than the gap without."], "caution": "Some of these results are doubtful; see the notes after them.", "values": {"refractive_index_at_long_wavelengths": 2.22, "electronic_permittivity": 4.93, "refractive_index_at_589_nm": 2.94, "birefringence_at_long_wavelengths": 0.113, "birefringence_at_589_nm": 0.0, "abbe_number": null, "onset_of_direct_absorption_at_1_per_μm_eV": 1.93, "onset_above_band_gap_eV": 0.44, "onset_of_direct_absorption_at_10_per_μm_eV": 2.02, "direct_absorption_at_589_nm_per_μm": 17, "efficiency_of_an_ideal_solar_cell_0.5_μm_thick_by_direct_absorption_percent": 17.5}, "structure": {"cell": {"a": 6.587, "c": 8.702}, "sites": [["Cs", "2a", 0, 0, 0], ["Cs", "2c", 0, 0.5, 0.25], ["Tl", "2b", 0, 0, 0.5], ["Bi", "2d", 0, 0.5, 0.75], ["O", "8g", 0.1434, 0.249, 0.6231]], "relaxed_in": "r²SCAN", "starting_structure": "a calculated one from the Alexandria database"}, "ground_state": {"method": "r²SCAN", "program": "dft", "energy_above_hull_meV_per_atom": 74, "magnetic_order": "none"}, "notes_on_the_results": {"notes": ["Every transition is moved up by 0.65 eV, which without the coupling would make the least direct gap 2.17 eV, as in HSE06. The coupling narrows r²SCAN's least direct gap by 0.24 eV, to 1.27 eV, which the shift makes 1.93 eV. It narrows r²SCAN's band gap by 0.22 eV, and the same change turns the 1.71 eV in HSE06 into 1.49 eV.", "The absorption at 589 nm is rough: near that height above the edge, a sum on this k-mesh without the coupling is up to 20% off the converged absorption. The absorption that is given below without the coupling is the converged one.", "Up to 9 eV, the mean ε₂, smoothed by 0.1 eV, has peaks of 5.6 at 2.3 eV, 3.1 at 4.7 eV, 2.7 at 5.6 eV and 2.9 at 6.7 eV.", "Light of 589 nm lies above the direct gap, so the index there is the real part of a complex one, which we haven't tested and which can change fast with the wavelength. The index doesn't rise from 656 nm to 486, where it is 2.88 and 1.94, so it has no Abbe number.", "Sunlight (AM1.5G) offers 29.5 mA/cm² above the band gap of 1.49 eV, of which a film 500 nm thick on a mirror, with no reflection at its front, absorbs 16.2 by direct transitions. With only the radiative loss of a perfect absorber with that gap, a film's efficiency would be 17.5%. With so indirect a gap a real film also absorbs with a phonon's help, as silicon does, and could be far more efficient.", "Without the coupling, by the same functional and shift, absorption would reach 1 per μm at 2.17 eV, which is 0.46 eV above its band gap of 1.71 eV; the index at 589 nm would be 3.16; a film's efficiency would be 14.2%.", "The remaining notes are on the crystal's structure and ground state.", "At its size, the gap in r²SCAN is typically 20 to 40% too narrow, by our tests, and can be under half the real one."]}, "run_times": {"this_property": ["r²SCAN single point (8 atoms, 4×4×4 k-mesh): 7 s on 4 vCPUs (Intel Xeon).", "HSE06 single point with band energies (8 atoms, 75 k-points, bands at 5 k-points): 22 s on 16 vCPUs (Intel Xeon).", "r²SCAN+SOC single point with band energies (8 atoms, 4×4×4 k-mesh, with a search for the band edges over many further k-points): 13 s on 16 vCPUs (Intel Xeon).", "r²SCAN+SOC single point with independent-particle optics (8 atoms, 6×6×6 k-mesh, 18×18×18 k-mesh for the optics, 142 bands): 13 min on 16 vCPUs (Intel Xeon).", "r²SCAN single point with independent-particle optics (8 atoms, 6×6×6 k-mesh, 18×18×18 k-mesh for the optics, 71 bands): 1.9 min on 16 vCPUs (Intel Xeon).", "r²SCAN single point with independent-particle optics (8 atoms, 108 k-points, 71 bands, k·p interpolation between the k-points): 49 s on 4 vCPUs (Intel Xeon).", "Together these used 4.3 vCPU-hours."]}}